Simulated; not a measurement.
{"formula": "Pd7Au2", "space_group": "P-31m", "property": "electric field gradients and quadrupole couplings", "method": {"name": "r²SCAN", "program": "our DFT code", "known_error": "These runs use our DFT code's usual PAW data, as the ground state did."}, "notes": ["The gradients are for atoms at rest. Vzz is the tensor's principal value of largest size. A coupling is the size of eQVzz/h, for the isotope's tabulated quadrupole moment Q (Stone, IAEA, INDC(NDS)-0833, 2021). A site's number counts its element's sites in the structure's order.", "Spin–orbit coupling is left out, which can move the gradients at and beside Au. In our tests it moved some heavy elements' by next to nothing, and Bi's in Bi₂Se₃ by over half.", "The gradients are those of the magnetic state, whose order, uneven filling of the orbitals or slight distortion can give a site a gradient or an asymmetry that the structure's symmetry forbids. Where it makes a site's atoms differ, the largest is given. An NQR line leaves out the hyperfine field of that order, which would split it."], "caution": "Some of these results are doubtful; see the notes after them.", "values": {"sites": {"Pd1": {"Vzz_1e21_V_per_m2": 1.88, "asymmetry": 0.0, "isotope": "105Pd", "quadrupole_coupling_size_MHz": 30.1, "highest_NQR_line_MHz": 9.02}, "Pd2": {"Vzz_1e21_V_per_m2": -1.7, "asymmetry": 0.35, "isotope": "105Pd", "quadrupole_coupling_size_MHz": 27.2, "highest_NQR_line_MHz": 7.97}, "Au": {"Vzz_1e21_V_per_m2": 1.38, "asymmetry": 0.0, "Vzz_axis": "along c", "isotope": "197Au", "quadrupole_coupling_size_MHz": 18.3, "highest_NQR_line_MHz": 9.15}}}, "structure": {"cell": {"a": 4.844, "c": 6.874}, "sites": [["Pd", "1a", 0, 0, 0], ["Pd", "6k", 0.3319, 0, 0.3368], ["Au", "2c", "1/3", "2/3", 0]], "relaxed_in": "r²SCAN", "starting_structure": "a calculated one from the Alexandria database"}, "ground_state": {"method": "r²SCAN", "program": "our DFT code", "energy_above_hull_meV_per_atom": 17, "magnetic_order": "ferromagnetic", "kind_of_order_is_decided_in_this_method": false}, "notes_on_the_results": {"notes": ["By Löwdin's projections in our DFT code, Au's d orbitals hold 9.72 electrons, and dxy + dx²−y² − (dxz + dyz)/2 − dz² is 0.00, with z along the axis of Vzz. These counts move charge from anions to cations, so they compare only between sites with like neighbours, and to about 0.03 electron. A positive imbalance makes Vzz more positive, but uneven p orbitals, which aren't counted, often outweigh it.", "The gradient at Pd1 and Pd2 is what is left of large parts that cancel. In our repeats of gradients over 0.3 × 10²¹ V/m² that passed our other checks, our DFT code's and VASP's sizes differed by over a quarter at 3 of 36 sites of Pd.", "The gradient at Au is less sure than the known error says. Those of linear gold(I) were 11 to 38% too small, and those of square-planar gold(III) up to 1.9 mm/s off, most of all where the measured one is near zero.", "At Pd1 and Pd2, a coarser mesh of k-points may change the gradient by up to a quarter, or by 0.04 × 10²¹ V/m² where it is small.", "The remaining notes are on the crystal's structure and ground state.", "The magnetic order is undecided, since the lowest states are too close to rank with confidence. DFT often gives a metal weak moments that the real one lacks, so this one's may not be real."]}, "run_times": {"this_property": ["Our DFT code, r²SCAN single point with electric field gradients, 3 runs (9 atoms, 3,072 k-points, spin-polarised): 1.9 to 2.9 min each on 16 vCPUs (Intel Xeon), summing to 7.5 min.", "Our DFT code, r²SCAN search for the lowest filling of the orbitals with electric field gradients (9 atoms, 3,072 k-points, spin-polarised): 92 s on 16 vCPUs (Intel Xeon).", "Our DFT code, r²SCAN single point with electric field gradients on a coarser k-mesh as a check (9 atoms, 1,690 k-points, spin-polarised): 56 s on 16 vCPUs (Intel Xeon).", "Our DFT code, r²SCAN single point (9 atoms, 648 k-points, spin-polarised): 29 s on 16 vCPUs (AMD EPYC).", "Together these used 2.8 vCPU-hours."]}}